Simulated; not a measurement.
{"material": "amorphous Si₆₂B₁₈H₁₅C₅ at 2.402 g/cm³", "nominal_atomic_percent": {"B": 18.0, "C": 5.0, "H": 15.0, "Si": 62.0}, "how_its_cells_were_made": "Learned potentials (NEPs) cooled 6 melts of about 112 atoms (starting temperature 2200 to 2700 K) at 4.8 to 23 K/ps, at the stated density. Of several coolings of each, the amorphous one of lowest energy was annealed by the learned potential PET-MAD. The amorphous ones were 6 from NEP89. VASP, in r²SCAN+rVV10 without spin, then relaxed each glass's atoms at 0 K. Springs hindered gas molecules from forming while it was hot. The density is an input. So fast a quench leaves far more dangling bonds than a real film has, and the composition may really crystallise or unmix.", "remarks": ["Some of these results are doubtful; see the notes after them."], "cell": "Number 1 of 6. One cell's values scatter about the glass's.", "atoms_in_the_cell": {"B": 21, "C": 6, "H": 17, "Si": 71}, "structure": {"method": "A learned potential's quench, last relaxed in r²SCAN+rVV10 by our DFT code.", "cubic_cell_side_angstrom": 11.689, "positions_angstrom": {"B": [[8.56, 8.61, 1.04], [7.65, 11.28, 10.71], [1.19, 10.98, 8.67], [7.54, 7.39, 3.64], [6.94, 11.17, 6.77], [2.02, 3.76, 6.21], [6.14, 0.48, 3.05], [11.53, 5.27, 8.16], [10.68, 9.59, 7.61], [4.57, 6.29, 2.55], [1.03, 4.73, 7.14], [8.81, 2.82, 1.15], [1.04, 6.42, 7.62], [1.5, 5.78, 1.74], [2.23, 5.78, 6.41], [9.06, 6.45, 3.61], [8.59, 7.38, 5.05], [7.97, 8.9, 4.6], [2.4, 1.39, 2.11], [4.97, 10.97, 3.45], [6.08, 10.64, 2.15]], "C": [[0.61, 5.18, 2.9], [8.82, 1.27, 1.8], [11.44, 10.26, 8.84], [10.01, 10.37, 2.42], [8.87, 10.01, 1.49], [10.21, 3.71, 0.96]], "H": [[1.2, 4.9, 3.78], [1.9, 11.0, 9.66], [8.13, 1.78, 6.56], [8.31, 10.29, 10.48], [2.11, 6.21, 5.29], [2.41, 10.14, 2.74], [9.44, 9.65, 7.64], [11.08, 7.64, 1.92], [0.97, 6.1, 0.7], [7.04, 9.29, 5.24], [3.6, 8.98, 9.31], [1.29, 8.9, 6.67], [11.6, 5.96, 3.27], [9.08, 5.26, 3.73], [10.7, 10.92, 9.32], [8.04, 10.73, 6.53], [10.22, 3.59, 3.68]], "Si": [[7.81, 3.06, 4.53], [6.75, 7.84, 0.47], [5.82, 3.6, 5.6], [6.54, 6.08, 2.15], [1.29, 7.14, 9.47], [0.84, 9.71, 0.31], [10.85, 1.28, 6.41], [3.93, 1.05, 6.18], [0.17, 0.25, 0.02], [1.84, 3.02, 8.33], [7.82, 11.52, 1.0], [9.57, 8.18, 8.93], [10.81, 10.6, 5.79], [9.7, 5.9, 8.38], [7.41, 9.29, 2.68], [3.61, 3.13, 5.16], [0.93, 2.1, 5.24], [11.33, 3.29, 11.19], [7.32, 8.14, 8.46], [2.8, 7.27, 2.28], [3.97, 4.36, 11.15], [8.21, 5.0, 10.25], [11.59, 5.44, 10.22], [3.08, 11.58, 3.24], [9.16, 10.58, 4.14], [5.48, 7.18, 4.07], [5.95, 9.96, 8.06], [6.65, 6.7, 10.12], [3.36, 4.94, 1.63], [5.62, 2.29, 2.17], [0.49, 1.15, 8.29], [2.51, 8.93, 3.88], [9.28, 3.09, 6.35], [3.91, 1.93, 8.37], [10.62, 6.95, 5.0], [3.93, 6.44, 7.28], [4.52, 6.0, 9.57], [8.04, 0.94, 3.56], [7.42, 3.83, 2.35], [7.7, 2.89, 11.08], [11.58, 7.92, 6.94], [10.55, 0.48, 1.98], [7.86, 4.38, 7.83], [5.42, 2.52, 11.49], [3.04, 8.82, 0.57], [11.42, 9.2, 2.27], [9.56, 7.09, 1.78], [2.2, 10.2, 7.15], [11.19, 3.72, 2.54], [1.94, 3.3, 10.73], [3.31, 7.84, 10.23], [8.42, 1.15, 9.76], [4.22, 0.81, 10.44], [4.64, 9.29, 4.7], [10.82, 4.87, 6.24], [2.01, 11.66, 5.35], [7.33, 1.18, 7.71], [11.5, 8.85, 10.07], [0.31, 8.91, 4.47], [4.15, 8.89, 7.01], [5.71, 5.85, 5.94], [5.75, 11.67, 5.25], [7.75, 6.61, 6.73], [0.62, 1.74, 2.93], [5.77, 10.78, 10.26], [3.52, 2.9, 2.83], [2.31, 1.21, 0.12], [5.91, 3.02, 7.87], [9.9, 5.4, 0.18], [10.71, 1.4, 10.02], [5.21, 9.69, 0.59]]}}, "density": {"method": "It's an input.", "g_per_cm3": 2.4}, "pressure": {"method": "The static pressure at that density, in r²SCAN+rVV10 by our DFT code.", "known_error": "It was within 1.5 GPa of VASP's in 19 films. It depends on the quench, and isn't a prediction of a deposited film's stress.", "gpa": 3.0}, "thermal_conductivity": {"method": "Calculated by the harmonic theory of Allen and Feldman, in r²SCAN+rVV10 without spin, by our plane-wave PAW DFT code. That relaxed the cell's atoms again at its volume, to 0.003 eV/Å, and found its force constants by perturbation theory, at 500 eV and the k-point (¼, ¼, ¼). They were interpolated to 4×4×4 wavevectors. The long-ranged forces of the Born charges are left out in this cell, where the filled and empty levels at that k-point, which may be a defect's, lie within 0.5 eV, and the levels there are smeared by 0.05 eV. A mode's diffusivity sums its couplings to the others by the heat flux, and we gave that sum's delta function a Gaussian's standard deviation of 1.2 meV, which is four spacings of the lower half of the modes. The modes have Bose–Einstein statistics, and the structure is frozen at every temperature. Anharmonicity, the long free paths of sound waves, any electrons' heat and a film's interfaces are left out.", "known_error": "It failed its check, and can read far too low. For 17 films of silicon nitride, silicon and carbon at room temperature, it gave a median 0.7 of the measured value, and 0.4 to 1.0 for eight in ten. It told them apart no better than one constant does. Hydrogenated silicon came out at a third of the measured value, and a bulk diamond-like carbon at under a tenth. Three carbon films read 0.8 to 1.5 at room temperature, and 0.4 to 0.9 at 100 K.", "cautions": ["Some of these results are doubtful; see the notes after them."], "at_300_k_w_per_m_k": 0.723, "along_x_y_and_z_at_300_k_w_per_m_k": [0.776, 0.72, 0.672], "by_temperature_w_per_m_k": {"100 K": 0.42, "150 K": 0.559, "200 K": 0.641, "250 K": 0.691, "300 K": 0.723, "400 K": 0.759, "500 K": 0.778, "600 K": 0.789}, "notes_on_the_results": {"cautions": ["In this cell, halving or doubling the Gaussian changes the value at 100 K by 17%."]}}, "notes_on_the_results": {"remarks": ["The cells together hold free molecules, which a real film might lose: 1 CH4."]}, "run_times": ["r²SCAN+rVV10 relaxation, perturbation theory and Allen–Feldman sums in our DFT code (115 atoms): 684 s on 16 vCPUs (AMD EPYC)."]}